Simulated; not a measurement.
{"formula": "Tl2PtU3O12", "space_group": "R-3m", "property": "electric field gradients and quadrupole couplings", "method": {"name": "r²SCAN", "program": "dft", "known_error": "In our tests on 74 crystals, 83 quadrupole couplings of various elements lay typically 10% from the measured ones, and within 25% four times in five, though small ones can be far off."}, "notes": ["The gradients are for atoms at rest. Vzz is the tensor's principal value of largest size. A coupling is the size of eQVzz/h, for the isotope's tabulated quadrupole moment Q (Stone, IAEA, INDC(NDS)-0833, 2021). A site's number counts its element's sites in the structure's order. The gradients are calculated with harder PAW data than usual, which can change the gradients at elements other than U by about a tenth.", "Spin–orbit coupling is left out, which can move the gradients at and beside Tl, Pt and U. In our tests it moved some heavy elements' by next to nothing, and Bi's in Bi₂Se₃ by over half.", "The remaining notes are on the crystal's structure and ground state.", "Where empty 5f levels set the gap, that in r²SCAN can be far narrower than a hybrid functional's, and we haven't tested it against measurement.", "With spin–orbit coupling a gap in r²SCAN is usually too narrow, so it needn't be nearer the real one than the gap without."], "values": {"sites": {"Tl": {"Vzz_1e21_V_per_m2": -4.96, "asymmetry": 0.0}, "Pt": {"Vzz_1e21_V_per_m2": null}, "U": {"Vzz_1e21_V_per_m2": -12.9, "asymmetry": 0.3, "Vzz_axis": "at 82° to its shortest bond (to O)"}, "O1": {"Vzz_1e21_V_per_m2": 9.89, "asymmetry": 0.18, "isotope": "17O", "quadrupole_coupling_size_MHz": 6.12, "highest_NQR_line_MHz": 1.82}, "O2": {"Vzz_1e21_V_per_m2": 2.09, "asymmetry": 0.4, "isotope": "17O", "quadrupole_coupling_size_MHz": 1.29, "highest_NQR_line_MHz": 0.377}}}, "structure": {"cell": {"a": 7.902, "c": 17.974}, "sites": [["Tl", "6c", 0, 0, 0.338], ["Pt", "3a", 0, 0, 0], ["U", "9d", 0.5, 0, 0.5], ["O", "18h", 0.1202, 0.8798, 0.9388], ["O", "18h", 0.122, 0.878, 0.1975]], "relaxed_in": "r²SCAN", "starting_structure": "a calculated one from the Alexandria database"}, "ground_state": {"method": "r²SCAN", "program": "dft", "energy_above_hull_meV_per_atom": 65, "magnetic_order": "none"}, "notes_on_the_results": {"notes": ["In 10²¹ V/m², Vzz comes out as +0.86 (asymmetry 0.00) at Pt. That isn't given as a value, since it's what is left of large parts that cancel, on which our codes have disagreed."]}, "run_times": {"this_property": ["r²SCAN single point with electric field gradients (18 atoms, 5×5×5 k-mesh, 800 eV cutoff): 3.0 min on 4 vCPUs (Intel Xeon)."]}}